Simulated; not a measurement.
{"formula": "La5NS4", "space_group": "R-3m", "property": "Bader charges", "method": {"name": "r²SCAN, with Bader's analysis of the density", "program": "our DFT code", "known_error": "In our tests on over 100 crystals, our DFT code's and VASP's mean charges of an element differed by 0.01 e in the median, and by about 0.3 e at most, in perchlorates, where our DFT code's match a calculation with all the electrons."}, "notes": ["Sites are numbered by element in the order of the structure's list, and are given only where an element's atoms differ by 0.05 e or more.", "A Bader charge is not an oxidation state: in a salt it's usually smaller, and in an alloy it also counts how the atoms share the space.", "Our own script averages the atoms' charges, and gives any maximum of the density on a bond between two like atoms of a non-metal or metalloid to those atoms.", "Electrons between the atoms, as in an electride, count as an atom's unless the density has a maximum there."], "values": {"mean_charges_e": {"La": 1.61, "N": -1.87, "S": -1.54}, "charges_of_unlike_sites_e": {"La1": 1.55, "La2": 1.65, "La3": 1.59, "S1": -1.51, "S2": -1.57}, "mean_basin_volumes_Å3": {"La": 22.2, "N": 18.6, "S": 27.6}}, "structure": {"cell": {"a": 4.029, "c": 51.166}, "sites": [["La", "3a", 0, 0, 0], ["La", "6c", 0, 0, 0.1935], ["La", "6c", 0, 0, 0.4022], ["N", "3b", 0, 0, 0.5], ["S", "6c", 0, 0, 0.1037], ["S", "6c", 0, 0, 0.2987]], "relaxed_in": "r²SCAN", "starting_structure": "a calculated one, made by putting other elements into a structure from the Materials Project or the Crystallography Open Database and relaxing it with the learned potential PET-OMat"}, "ground_state": {"method": "r²SCAN", "program": "our DFT code", "energy_above_hull_meV_per_atom": 24, "magnetic_order": "none"}, "run_times": {"this_property": ["Our DFT code, r²SCAN single point with Bader charges (10 atoms, 400 k-points): 24 s on 4 vCPUs (AMD EPYC)."]}}